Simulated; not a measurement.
{"conductor": "TiSi2 (C54)", "space_group": "Fddd", "boundary": "(101) twin boundary", "disorientation_deg": 59, "guest": "Al in place of Si", "series": ["The resistance that guests add to the (101) twin boundary of TiSi2 (C54)", "The resistance that Al adds to conductors' grain boundaries"], "method": "Landauer transmission at zero bias between two semi-infinite perfect crystals, from plane-wave PAW DFT in our DFT code, in r²SCAN, PBEsol and LAK (the meta-GGA of Lebeda, Aschebrock and Kümmel), all on one structure. The junction's potential comes from a slab of 138 atoms, with about 15 Å or more of each crystal, k-points that span 38 Å or more, a Gaussian smearing of 0.1 eV and no search for lower electronic states. Each crystal's potential comes from a bulk run of its own. The plane waves fade out smoothly around 360 eV in r²SCAN, 330 eV in PBEsol and 570 eV in LAK. The conductance per area, G, is averaged over the electrons' energies at 300 K, with the atoms at rest, and is summed over 1,119 inequivalent k-points in r²SCAN, which the program refined. With G₁ and G₂ the perfect crystals' ballistic conductances, the specific resistance is 1/G − (1/G₁ + 1/G₂)/2, a formula that takes the arriving electrons' directions to be randomised. 1 fΩ m² is 10⁻¹⁵ Ω m². Those sizes and methods are of the cell with 2.49 guests per nm². The clean boundary has the same cutoffs, in its own repeat.", "structure_found_by": "The clean boundary is flat, ordered and at 0 K. 928 trials on interatomic potentials, ranked by the learned potential PET-MAD, proposed its forms, at the crystal's own composition. r²SCAN relaxed the best in a periodic bicrystal, whose boundaries are about 14 Å apart, and this is the lowest that ended soundly, or the simplest that ties with it. It was then set between two perfect crystals at r²SCAN's lattice, which were held at the offset of that bicrystal's grains, and r²SCAN relaxed the 19 Å between them again, in a slab with about 7 Å or more of each. At 1.24 guests per nm², a learned potential proposed the guest's sites, r²SCAN relaxed 4 of them, and the lowest sound one was taken. Each denser cell starts from that site in a smaller repeat, with no new search, so it needn't be the lowest form at its coverage, and whether it would form wasn't calculated. Every cell was relaxed as a bicrystal with guests at one of its two boundaries, whose grains could part and slide, and then between perfect crystals as the clean one was. The guests are an ordered array, and not a random one. The dilute guest had no moment over 0.1 μB, so no cell has spin.", "tests": "On 15 ordered grain boundaries in 11 conductors, 25 Å of each crystal in the slab changed the resistance by at most 0.5%. Relaxing a region about 10 Å thicker around each of those boundaries changed its resistance by at most 2%. As a second code, SIESTA with TBtrans repeated 200 of our smaller ordered boundaries in PBEsol, on the same structures and by the same formula. Of those, 95 had a guest, and 183 were drawn at random. It gave no result on 2 more. Our DFT code's whole resistance differed from SIESTA's by a median 1.3%, and by at most 20%. In seven null tests, in which the guest was the host's own atom in a shaken supercell, the resistance came within 1.5% of the clean boundary's, and our margin for a real change is twice that. Without the refined run, what the guests add in the main method moved by a median 0.2% of the clean boundary's resistance, and by at most 3%, in 51 cells of 19 cases. A null test at copper's coherent twin was then 3.6% off, so without that run the margin is 7% at a boundary that reflects under a tenth.", "lab_check": "We found no usable measurement of what a known amount of an impurity adds to a boundary's resistance. On elemental metals' clean boundaries this method missed its lab check, as in earlier studies, since real polycrystals resisted up to several times as much.", "the_dilute_site": {"about": "In r²SCAN, PBEsol and RPBE, on r²SCAN's structures, scaled to each method's lattice, at a fixed length and at 0 K. A negative energy favours the boundary over the guest's lowest such site in the bulk. In 20 tests, twice the area moved such an energy by about 0.04 eV on average (3 to 6% of the mean size), and by 0.2 eV at most. The lab check above isn't of these energies.", "sort": "in place of Si", "distance_from_the_boundary's_plane_A": 0.0, "segregation_energy_eV": {"r²SCAN": -0.29, "PBEsol": -0.26, "RPBE": -0.24}}, "by_coverage": [{"guests_per_nm2": 1.24, "guests'_spacing_along_their_rows_and_between_those_A": [9.6, 8.4], "doubts": ["Some of these results are doubtful; see the notes after them."], "results": {"r²SCAN": {"specific_resistance_fOhm_m2": 0.978, "conductance_per_fOhm_m2": 0.3949, "perfect_crystal's_ballistic_conductance_per_fOhm_m2": 0.644, "percent_of_channels_reflected": 38.6, "program's_estimate_of_the_k_sum's_error_in_the_conductance_percent": 0.7}, "PBEsol": {"specific_resistance_fOhm_m2": 0.966, "conductance_per_fOhm_m2": 0.3965, "perfect_crystal's_ballistic_conductance_per_fOhm_m2": 0.643, "percent_of_channels_reflected": 38.3, "program's_estimate_of_the_k_sum's_error_in_the_conductance_percent": 0.6}, "LAK": {"specific_resistance_fOhm_m2": 0.961, "conductance_per_fOhm_m2": 0.399, "perfect_crystal's_ballistic_conductance_per_fOhm_m2": 0.647, "percent_of_channels_reflected": 38.3, "program's_estimate_of_the_k_sum's_error_in_the_conductance_percent": 0.8}}, "clean_boundary's_specific_resistance_fOhm_m2": {"r²SCAN": 0.982, "PBEsol": 0.97, "LAK": 0.965}, "added_resistance_fOhm_m2": {"r²SCAN": -0.004, "PBEsol": -0.004, "LAK": -0.004}, "added_as_percent_of_the_clean": {"r²SCAN": 0, "PBEsol": 0, "LAK": 0}, "agreement": "The change is within our margin of 3% in every method.", "in_r²SCAN": {"guest's_neighbours_within_1.25_times_its_shortest_bonds_A": {"Si": [2.57, 2.6, 2.6, 2.63, 2.88, 3.0], "Ti": [2.62, 2.62, 2.67, 2.67, 2.76]}, "widening_over_the_clean_boundary_A": 0.01, "grains'_slide_from_the_start_A": 0.0, "largest_change_in_a_distance_under_3.5_A_from_the_start_A": 0.01, "guest's_Bader_charge_e": 1.09}, "notes_on_the_results": {"doubts": ["In r²SCAN and PBEsol and LAK this cell or the clean one lacks the second, refined self-consistent run, so their difference is less sure."]}}, {"guests_per_nm2": 2.49, "guests'_spacing_along_their_rows_and_between_those_A": [4.9, 8.2], "doubts": ["Some of these results are doubtful; see the notes after them."], "results": {"r²SCAN": {"specific_resistance_fOhm_m2": 0.982, "conductance_per_fOhm_m2": 0.3944, "perfect_crystal's_ballistic_conductance_per_fOhm_m2": 0.644, "percent_of_channels_reflected": 38.7, "program's_estimate_of_the_k_sum's_error_in_the_conductance_percent": 0.6}, "PBEsol": {"specific_resistance_fOhm_m2": 0.967, "conductance_per_fOhm_m2": 0.3966, "perfect_crystal's_ballistic_conductance_per_fOhm_m2": 0.643, "percent_of_channels_reflected": 38.3, "program's_estimate_of_the_k_sum's_error_in_the_conductance_percent": 0.6}, "LAK": {"specific_resistance_fOhm_m2": 0.96, "conductance_per_fOhm_m2": 0.3993, "perfect_crystal's_ballistic_conductance_per_fOhm_m2": 0.647, "percent_of_channels_reflected": 38.3, "program's_estimate_of_the_k_sum's_error_in_the_conductance_percent": 0.6}}, "clean_boundary's_specific_resistance_fOhm_m2": {"r²SCAN": 0.982, "PBEsol": 0.97, "LAK": 0.965}, "added_resistance_fOhm_m2": {"r²SCAN": 0.0, "PBEsol": -0.003, "LAK": -0.005}, "added_as_percent_of_the_clean": {"r²SCAN": 0, "PBEsol": 0, "LAK": -1}, "agreement": "The change is within our margin of 3% in every method.", "in_r²SCAN": {"guest's_neighbours_within_1.25_times_its_shortest_bonds_A": {"Si": [2.55, 2.6, 2.6, 2.61, 2.86, 3.01], "Ti": [2.62, 2.62, 2.67, 2.67, 2.76]}, "widening_over_the_clean_boundary_A": 0.03, "grains'_slide_from_the_start_A": 0.0, "largest_change_in_a_distance_under_3.5_A_from_the_start_A": 0.07, "guest's_Bader_charge_e": 1.13}, "notes_on_the_results": {"doubts": ["In r²SCAN and PBEsol and LAK this cell or the clean one lacks the second, refined self-consistent run, so their difference is less sure."]}}], "the_boundary": {"about": "In r²SCAN, for the clean boundary in the periodic bicrystal. A bond joins unlike atoms within 3.47 Å. An atom is disturbed if its neighbours lie, as a root mean square, over a tenth of the shortest bond from their places in either grain.", "lattice_constants_A": [4.779, 8.228, 8.521], "energy_J_m2": 0.306, "excess_volume_A3_per_A2": -0.12, "repeat's_area_A2": 40.2, "the_boundary's_plane_is": "a mirror", "disturbed_atoms_per_nm2": 14.9, "net_bonds_missing_per_nm2": 0.0, "shortest_distances_A": {"bicrystal": {"Si–Si": 2.5, "Si–Ti": 2.52, "Ti–Ti": 3.14}, "bulk": {"Si–Si": 2.52, "Si–Ti": 2.55, "Ti–Ti": 3.19}}}, "structure_at_2.49_guests_per_nm2": {"guest's_place_among_the_atoms_between_counted_from_0": 29, "repeat_in_the_plane_A": [[8.228, 0.0, 0.0], [0.0, 4.885, 0.0]], "lower_crystal": {"fills_the_heights_below_A": 5.151, "vectors_A": [[0.0, 4.885, 0.0], [-8.228, 0.0, 0.0], [4.114, -1.1688, 2.0841]], "atoms_A": [["Ti", 9.259, 6.797, 10.361], ["Ti", 7.202, 5.523, 8.277], ["Si", 3.807, 4.25, 6.193], ["Si", 6.482, 4.25, 6.193], ["Si", 4.425, 5.523, 8.277], ["Si", 9.978, 5.523, 8.277]]}, "atoms_between_A": [["Ti", 1.026, 4.245, 6.188], ["Ti", 3.094, 1.801, 6.188], ["Si", 0.315, 1.803, 6.185], ["Si", 5.864, 1.808, 6.193], ["Si", 3.804, 4.243, 6.184], ["Si", 6.483, 4.251, 6.194], ["Si", 2.366, 3.076, 8.265], ["Si", 1.753, 0.634, 8.266], ["Si", 4.427, 0.631, 8.265], ["Si", 7.92, 3.081, 8.27], ["Ti", 5.144, 3.077, 8.283], ["Ti", 7.204, 0.639, 8.283], ["Ti", 1.027, 1.91, 10.34], ["Si", 3.811, 1.892, 10.342], ["Ti", 3.093, 4.339, 10.348], ["Si", 0.309, 4.352, 10.345], ["Si", 5.878, 4.357, 10.366], ["Si", 6.466, 1.918, 10.367], ["Si", 2.352, 0.729, 12.401], ["Si", 1.761, 3.176, 12.41], ["Si", 4.422, 3.154, 12.448], ["Ti", 7.221, 3.211, 12.454], ["Si", 7.907, 0.773, 12.46], ["Ti", 5.14, 0.709, 12.47], ["Si", 0.389, 2.03, 14.483], ["Si", 3.708, 4.454, 14.483], ["Si", 6.605, 4.675, 14.483], ["Ti", 3.021, 2.001, 14.483], ["Ti", 1.064, 4.465, 14.483], ["Al", 5.771, 2.26, 14.483], ["Ti", 5.14, 0.708, 16.495], ["Si", 7.907, 0.773, 16.506], ["Ti", 7.22, 3.211, 16.512], ["Si", 4.422, 3.154, 16.517], ["Si", 1.761, 3.175, 16.556], ["Si", 2.351, 0.728, 16.564], ["Si", 6.467, 1.918, 18.599], ["Si", 5.878, 4.356, 18.599], ["Si", 0.309, 4.352, 18.621], ["Ti", 3.093, 4.338, 18.618], ["Si", 3.811, 1.892, 18.624], ["Ti", 1.027, 1.91, 18.626], ["Ti", 5.144, 3.077, 20.683], ["Ti", 7.204, 0.639, 20.683], ["Si", 7.92, 3.081, 20.696], ["Si", 4.427, 0.631, 20.701], ["Si", 1.753, 0.633, 20.7], ["Si", 2.366, 3.076, 20.701], ["Ti", 3.094, 1.8, 22.778], ["Ti", 1.026, 4.245, 22.778], ["Si", 3.804, 4.243, 22.782], ["Si", 6.483, 4.251, 22.772], ["Si", 0.315, 1.803, 22.781], ["Si", 5.864, 1.808, 22.773]], "upper_crystal": {"fills_the_heights_above_A": 23.815, "vectors_A": [[0.0, -4.885, 0.0], [8.228, 0.0, 0.0], [-4.114, 1.1688, 2.0841]], "atoms_A": [["Ti", 3.088, 1.807, 22.773], ["Ti", 5.145, 3.081, 20.689], ["Si", 8.539, 4.354, 18.605], ["Si", 5.865, 4.354, 18.605], ["Si", 7.922, 3.081, 20.689], ["Si", 2.368, 3.081, 20.689]]}}, "run_times": ["r²SCAN relaxation between two leads, in our DFT code (90 atoms): 9 s on one H200.", "r²SCAN relaxation of a bicrystal and its third vector, in our DFT code, 4 runs (84 to 168 atoms): 26 to 93 s each on 32 vCPUs (AMD EPYC).", "r²SCAN relaxation between two leads, in our DFT code, 2 runs (90 to 180 atoms): 13 to 15 s each on one H100.", "r²SCAN transmission in our DFT code, 2 runs (138 to 276 atoms): 112 to 250 s each on one H100.", "PBEsol transmission in our DFT code, 2 runs (138 to 276 atoms): 121 to 251 s each on one H100.", "LAK transmission in our DFT code, 3 runs (138 to 276 atoms): 87 to 393 s each on one H100.", "r²SCAN transmission in our DFT code (138 atoms): 451 s on 32 vCPUs (AMD EPYC).", "PBEsol transmission in our DFT code (138 atoms): 385 s on 32 vCPUs (AMD EPYC)."]}